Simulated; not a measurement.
{"formula": "Ca2La3YTe6", "space_group": "C2/m", "property": "electric field gradients and quadrupole couplings", "method": {"name": "r²SCAN+rVV10", "program": "dft", "known_error": "In our tests on 74 crystals, 83 quadrupole couplings of various elements lay typically 10% from the measured ones, and within 25% four times in five, though small ones can be far off."}, "notes": ["The gradients are for atoms at rest. Vzz is the tensor's principal value of largest size. A coupling is the size of eQVzz/h, for the isotope's tabulated quadrupole moment Q (Stone, IAEA, INDC(NDS)-0833, 2021). A site's number counts its element's sites in the structure's order.", "Spin–orbit coupling is left out, which can move the gradients at and beside Te. In our tests it moved some heavy elements' by next to nothing, and Bi's in Bi₂Se₃ by over half."], "caution": "Some of these results are doubtful; see the notes after them.", "values": {"sites": {"Ca": {"Vzz_1e21_V_per_m2": -0.1, "asymmetry": 0.31, "isotope": "43Ca", "quadrupole_coupling_size_MHz": 0.103, "highest_NQR_line_MHz": 0.022}, "La1": {"Vzz_1e21_V_per_m2": 2.0, "asymmetry": 0.1, "Vzz_axis": "towards a neighbouring Te", "isotope": "139La", "quadrupole_coupling_size_MHz": 9.99, "highest_NQR_line_MHz": 2.14}, "La2": {"Vzz_1e21_V_per_m2": -0.97, "asymmetry": 0.7, "Vzz_axis": "at 76° to its shortest bond (to Te)", "isotope": "139La", "quadrupole_coupling_size_MHz": 4.82, "highest_NQR_line_MHz": 0.98}, "Y": {"Vzz_1e21_V_per_m2": 0.73, "asymmetry": 0.58}, "Te1": {"Vzz_1e21_V_per_m2": 2.16, "asymmetry": 0.18}, "Te2": {"Vzz_1e21_V_per_m2": 1.87, "asymmetry": 0.16}}}, "structure": {"cell": {"a": 7.751, "b": 13.421, "c": 7.842, "beta": 109.23}, "sites": [["Ca", "4g", 0, 0.1663, 0], ["La", "2c", 0, 0, 0.5], ["La", "4h", 0, 0.3299, 0.5], ["Y", "2b", 0, 0.5, 0], ["Te", "4i", 0.2492, 0, 0.2392], ["Te", "8j", 0.2434, 0.3347, 0.2343]], "relaxed_in": "r²SCAN+rVV10", "starting_structure": "a calculated one from the Alexandria database"}, "ground_state": {"method": "r²SCAN+rVV10", "program": "dft", "energy_above_hull_meV_per_atom": 31, "magnetic_order": "none"}, "notes_on_the_results": {"notes": ["At La1, a coarser mesh of k-points changes the gradient by 7%.", "At La2, a coarser mesh of k-points changes the gradient by 8%.", "At Ca, Y, Te1 and Te2, a coarser mesh of k-points may change the gradient by up to a quarter, or by 0.04 × 10²¹ V/m² where it is small."]}, "run_times": {"this_property": ["r²SCAN+rVV10 single point with electric field gradients, 2 runs (12 atoms): 49 s (252 k-points) and 64 s (512 k-points) on 16 vCPUs (Intel Xeon)."]}}